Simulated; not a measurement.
{"formula": "BaCeO3", "space_group": "Imma", "property": "electronic permittivity and Born charges", "method": {"name": "HSE06 perturbation theory, with the ions held, on the structure from r²SCAN", "program": "dft", "known_error": "In our tests of HSE06 on 19 crystals without moments, the electronic permittivity was typically 2% from the measured one, and at worst 35% too low."}, "notes": ["The indices and the reflectance, at normal incidence, hold well below the gap and above the vibrations, and the polarisability is by Clausius and Mossotti's relation. A single permittivity is a mean over directions, and the single index and the reflectance follow from the mean electronic permittivity. The principal indices are listed lowest first, and the birefringence is their spread.", "Tensors have x along a and y in the plane of a and b, and a Born tensor is that of the atom at its site's listed position, with a row for each direction of the field. An element's sites are numbered in the structure's order.", "The structure's stability wasn't tested in HSE06.", "The remaining notes are on the crystal's structure and ground state.", "The gap in r²SCAN is typically 20 to 30% too narrow, by our tests."], "structure": {"cell": {"a": 6.221, "b": 8.777, "c": 6.284}, "sites": [["Ba", "4e", 0, 0.25, 0.4902], ["Ce", "4a", 0, 0, 0], ["O", "4e", 0, 0.25, 0.9162], ["O", "8g", 0.25, 0.0472, 0.25]], "relaxed_in": "r²SCAN", "starting_structure": "a calculated one from the Materials Project"}, "values": {"electronic_permittivity": 4.42, "refractive_index": 2.1, "principal_refractive_indices": [2.092, 2.099, 2.118], "birefringence": 0.026, "reflectance_below_the_gap": 0.126, "electronic_polarisability_Å3_per_formula_unit": 10.9, "electronic_permittivity_tensor": [[4.38, 0, 0], [0, 4.4, 0], [0, 0, 4.49]], "born_charges_e": [{"site": "Ba", "mean": 2.65, "tensor": [[2.6, 0, 0], [0, 2.51, 0], [0, 0, 2.84]]}, {"site": "Ce", "mean": 5.72, "tensor": [[5.59, 0, 0], [0, 5.77, -0.25], [0, 0.55, 5.79]]}, {"site": "O1", "mean": -2.79, "tensor": [[-1.61, 0, 0], [0, -4.74, 0], [0, 0, -2.03]]}, {"site": "O2", "mean": -2.79, "tensor": [[-3.29, 0, -1.52], [0, -1.77, 0], [-1.49, 0, -3.3]]}]}, "ground_state": {"method": "r²SCAN", "program": "dft", "energy_above_hull_meV_per_atom": 0, "magnetic_order": "none"}, "run_times": {"this_property": ["HSE06 single point (10 atoms, 3×3×3 k-mesh): 23 s on 16 vCPUs (Intel Xeon).", "HSE06 DFPT permittivity and Born charges with their ground state (10 atoms, 3×3×3 k-mesh, 4×4×4 k-mesh for the field's response in a reduced basis, 8×8×8 k-mesh for the sum of the electric susceptibility, 2×2×2 k-mesh for the exact exchange in that response): 10 min on 16 vCPUs (Intel Xeon).", "Together these used 2.8 vCPU-hours."]}}